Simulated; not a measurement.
{"formula": "C28H32Br2CuN8O2", "space_group": "P-1", "property": "orbital make-up of the electronic states", "method": {"name": "r²SCAN+rVV10, with Löwdin's projections of the states", "program": "our DFT code", "known_error": "In our tests on 61 crystals, our DFT code and VASP agreed within 0.05 eV on a centre and 1 point on a share nine times in ten, but another choice of orbitals often changes a share by 10 to 60% of itself, and typically moves a centre by 0.1 eV, or by 0.3 for an early metal's d and 0.7 for a metal's p."}, "notes": ["Our DFT code projects the states on free atoms' orbitals, made orthogonal by Löwdin's method, and our own script averages over energy, so counts and shares are approximate.", "A shell's centre is the mean energy of the middle 80% of its filled states, over all its element's atoms, and its marks are the means around their 10% and 90% points. Its count includes its share of the bonds, so a formally empty shell has one too.", "Energies are from the valence-band top, and states are counted down to −12 eV. A shell may have gaps between its marks, so its centre is a mean and needn't be a level. Weight in a distant band can pull a mark far out, and the centre too.", "The shares of the highest filled and the lowest empty state are means over any states that are degenerate with them. Those within 0.3 eV can differ, since a flatter band nearby can outweigh that state.", "The rest of the states lies in shells that aren't named, such as most elements' outer s, or in no orbital, as between the atoms. Most metals' empty p shells aren't projected on, so their neighbours' counts and shares take in part of that weight.", "These states are calculated without spin–orbit coupling, which would split Br 4p.", "The remaining notes are on the crystal's structure and ground state.", "Without a U, the gap in r²SCAN+rVV10 of a compound with moments on an open d shell can be several times too narrow.", "r²SCAN+rVV10 can choose the wrong magnetic order, or give one to a crystal that really has none."], "caution": "Some of these results are doubtful; see the notes after them.", "values": {"filled_shells": {"N 2p": {"electrons_per_atom": 3.3, "centre_eV": -5.27, "lower_mark_eV": -10.2, "upper_mark_eV": -1.6}, "H 1s": {"electrons_per_atom": 0.6, "centre_eV": -6.26, "lower_mark_eV": -9.8, "upper_mark_eV": -3.5}, "Cu 3d": {"electrons_per_atom": 9.3, "centre_eV": -1.87, "lower_mark_eV": -4.3, "upper_mark_eV": -0.3}, "C 2p": {"electrons_per_atom": 2.8, "centre_eV": -5.06, "lower_mark_eV": -9.6, "upper_mark_eV": -0.9}, "O 2p": {"electrons_per_atom": 5.0, "centre_eV": -4.25, "lower_mark_eV": -7.6, "upper_mark_eV": -1.4}, "Br 4p": {"electrons_per_atom": 5.7, "centre_eV": -0.73, "lower_mark_eV": -1.3, "upper_mark_eV": -0.4}}, "shares_within_0.3_eV_of_the_valence_band_top_percent": {"Cu 3d": 41, "N 2p": 18, "Br 4p": 12, "C 2p": 12, "O 2p": 8, "H 1s": 1, "the rest": 9}, "shares_within_0.3_eV_of_the_conduction_band_bottom_percent": {"Cu 3d": 60, "N 2p": 22, "C 2p": 3, "H 1s": 1, "the rest": 13}, "shares_of_the_highest_filled_state_percent": {"Cu 3d": 51, "N 2p": 22, "O 2p": 9, "Br 4p": 3, "C 2p": 3, "H 1s": 1, "the rest": 11}, "shares_of_the_lowest_empty_state_percent": {"Cu 3d": 60, "N 2p": 22, "C 2p": 3, "H 1s": 1, "the rest": 13}, "other_spins_edge_below_the_valence_band_top_eV": 0.0, "other_spins_edge_above_the_conduction_band_bottom_eV": 1.75, "top_and_bottom_have_opposite_spins": true}, "structure": {"cell": {"a": 8.487, "b": 8.713, "c": 10.769, "alpha": 74.49, "beta": 68.17, "gamma": 81.01}, "sites": [["N", "2i", 0.0856, 0.9722, 0.8041], ["N", "2i", 0.1112, 0.7879, 0.0569], ["N", "2i", 0.2682, 0.9024, 0.6182], ["N", "2i", 0.2901, 0.6034, 0.1218], ["H", "2i", 0.0537, 0.3689, 0.9508], ["H", "2i", 0.079, 0.874, 0.2951], ["H", "2i", 0.0906, 0.3761, 0.6442], ["H", "2i", 0.1536, 0.0373, 0.4723], ["H", "2i", 0.1752, 0.396, 0.1328], ["H", "2i", 0.1809, 0.5941, 0.7037], ["H", "2i", 0.2015, 0.345, 0.4037], ["H", "2i", 0.3045, 0.8135, 0.8107], ["H", "2i", 0.2948, 0.1306, 0.0185], ["H", "2i", 0.3227, 0.8503, 0.0932], ["H", "2i", 0.3636, 0.0635, 0.8894], ["H", "2i", 0.4472, 0.4086, 0.1703], ["H", "2i", 0.4716, 0.9023, 0.4361], ["H", "2i", 0.4638, 0.4021, 0.8791], ["H", "2i", 0.5075, 0.7426, 0.2853], ["H", "2i", 0.4992, 0.7734, 0.5855], ["Cu", "1a", 0, 0, 0], ["C", "2i", 0.0346, 0.0481, 0.6942], ["C", "2i", 0.0597, 0.6411, 0.0683], ["C", "2i", 0.1466, 1.0051, 0.5781], ["C", "2i", 0.1701, 0.5248, 0.1095], ["C", "2i", 0.1808, 0.4572, 0.565], ["C", "2i", 0.2266, 0.8847, 0.7542], ["C", "2i", 0.2327, 0.5796, 0.5986], ["C", "2i", 0.2502, 0.7611, 0.0898], ["C", "2i", 0.2438, 0.4391, 0.4304], ["C", "2i", 0.3504, 0.6834, 0.4981], ["C", "2i", 0.3617, 0.5423, 0.3292], ["C", "2i", 0.409, 0.8173, 0.5312], ["C", "2i", 0.4152, 0.6629, 0.3641], ["C", "2i", 0.4222, 0.5321, 0.1811], ["O", "2i", 0.2689, 0.13, 0.9372], ["Br", "2i", 0.3843, 0.1045, 0.1986]], "relaxed_in": "r²SCAN+rVV10", "starting_structure": "a measured one from the Crystallography Open Database"}, "ground_state": {"method": "r²SCAN+rVV10", "program": "our DFT code", "energy_above_hull_meV_per_atom": 187, "magnetic_order": "ferromagnetic", "kind_of_order_is_decided_in_this_method": false}, "notes_on_the_results": {"notes": ["What a shell has below the lowest energy that is counted, as in the 2s bands of N, O and F, is left out, so its count can be short. That limit may run through a band here, so the marks and centres of N 2p may depend on it.", "The remaining notes are on the crystal's structure and ground state.", "The magnetic order is undecided, since the lowest states are too close to rank with confidence. The spins lie 8.5 Å or more apart and hardly couple, so they would be paramagnetic at all but the lowest temperatures."]}, "run_times": {"this_property": ["Our DFT code, r²SCAN+rVV10 single point with density of states (73 atoms, 36 k-points, 294-point k-mesh for the density of states, spin-polarised): 5.5 min on 16 vCPUs (AMD EPYC)."]}}